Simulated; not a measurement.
{"formula": "LaMoO4", "space_group": "C2/c", "property": "magnetic ground state among collinear orders", "method": {"name": "r²SCAN+U (U = 2.7 eV on Mo)", "program": "dft", "known_error": "On oxides and halides with a U in our tests, it told rightly whether a magnet has a net moment or is an antiferromagnet in 158 of 184, missed measured ordered moments by 0.3 μB on average, and gave an order to 10 of 11 that really have none."}, "notes": ["The moments are spins alone, and a site's is that within a sphere whose radius is about 0.4 of its atom's shortest bond. That holds only a third to three quarters of a 4d or 5d ion's spin.", "A label such as O1 counts that element's sites, in the structure's order.", "The gap in r²SCAN+U may be too narrow, but a U on Mo or W can also open a gap in a crystal that is really a metal.", "A U can give moments to a compound with one d electron that really has none, as it does the metal SrVO₃, and VO₂, whose ions really pair."], "caution": "Some of these results are doubtful; see the notes after them.", "values": {"magnetic_order": "antiferromagnetic", "kind_of_order_is_decided_in_this_method": true, "net_moment_μB_per_formula_unit": 0.0, "site_moments_μB": {"Mo": [0.48, -0.48], "O1": [0.03, -0.03]}, "list_of_orders": [{"order": "the ground state's order (spins opposed in half of the Mo–Mo pairs at 3.41 Å, none at 4.51 Å and half at 6.81 Å)", "energy_meV_per_magnetic_atom": -2.3}, {"order": "spins opposed in half of the Mo–Mo pairs at 3.41 Å, half at 4.51 Å and none at 6.81 Å", "energy_meV_per_magnetic_atom": -1.3}, {"order": "spins opposed in half of the Mo–Mo pairs at 3.41 Å, half at 4.51 Å and all at 6.81 Å", "energy_meV_per_magnetic_atom": -1.3}, {"order": "spins opposed in half of the Mo–Mo pairs at 3.41 Å, all at 4.51 Å and half at 6.81 Å", "energy_meV_per_magnetic_atom": -1.0}, {"order": "spins opposed in all of the Mo–Mo pairs at 3.41 Å, half at 4.51 Å and half at 6.81 Å", "energy_meV_per_magnetic_atom": -1.0}, {"order": "parallel spins", "energy_meV_per_magnetic_atom": 0}]}, "structure": {"cell": {"a": 7.212, "b": 11.55, "c": 5.153, "beta": 129.7}, "sites": [["La", "4e", 0, 0.1333, 0.25], ["Mo", "4e", 0, 0.5966, 0.25], ["O", "8f", 0.1382, 0.2985, 0.6447], ["O", "8f", 0.2297, 0.4655, 0.187]], "relaxed_in": "r²SCAN+U (U = 2.7 eV on Mo)", "starting_structure": "a calculated one from the Alexandria database"}, "ground_state": {"method": "r²SCAN+U", "program": "dft", "energy_above_hull_meV_per_atom": 10}, "notes_on_the_results": {"notes": ["By their coarse meshes of k-points, the list's energies can be several meV off.", "Learned potentials relaxed some other structures of this formula and put them higher, and DFT didn't calculate them, so one may still be lower.", "Spins are opposed in half of the Mo–Mo pairs at 3.41 Å and in none at 4.51 Å. The spins form (1 1 −1) layers 1.4 to 3.2 Å apart, two up and two down.", "This is the lowest state found from 11 collinear starts. The list's distances and energies, per Mo, are from rougher runs with fewer k-points, on the structure relaxed from parallel spins. With the full k-points, and relaxed only where that promised a gain, this state lies 2.3 meV per Mo below parallel spins. The list leaves out further states, from −1.0 up.", "The electrons with a U may settle in several states, and this is the lowest that a search found in this cell.", "A U works against bonds between atoms of Mo or W, and favours moments in their place: in our tests with r²SCAN, it removed the pairs of MoO₂'s measured structure, and took the real La₂Mo₂O₇ from 9 to 67 meV per atom above the hull. Here such atoms have moments and lie near enough to bond, so those moments, the structure and any gap may be false, and the crystal may seem more stable than it is."]}}